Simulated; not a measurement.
{"formula": "Ba2NbVO6", "space_group": "I4/mmm", "property": "effective masses", "method": {"name": "r²SCAN+U without spin–orbit coupling or phonons, as the bare bands' conductivity masses, averaged over each edge's carriers at 300 K", "program": "The DFT code and BoltzTraP2 26.3.1"}, "notes": ["A carrier's mass is the harmonic mean over directions.", "The distance to the next band is the least at one k-point, among the states within 0.1 eV of the edge.", "The moments are held in their order, which a real crystal may have lost at 300 K. Another order, even of nearly the same energy, can halve or double a heavy mass.", "Values are capped at 50 mₑ. A heavier mass is only rough, and the interpolation's noise can make it far too light.", "These masses can depend strongly on the U, and with the same U two codes differed by a quarter in one of our tests. Real carriers in such a crystal may hop as small polarons, which are left out.", "The remaining notes are on the crystal's structure and ground state.", "In our tests on oxides, the gap in r²SCAN with a U missed measured ones by 0.5 eV on average, and was about as often too wide as too narrow.", "r²SCAN+U can choose the wrong magnetic order, or give one to a crystal that really has none."], "caution": "Some of these results are doubtful; see the notes after them.", "structure": {"cell": {"a": 5.687, "c": 8.216}, "sites": [["Ba", "4d", 0, 0.5, 0.25], ["Nb", "2a", 0, 0, 0], ["V", "2b", 0, 0, 0.5], ["O", "4e", 0, 0, 0.2429], ["O", "8h", 0.2498, 0.2498, 0]], "relaxed_in": "r²SCAN+U (U = 1 eV on V)", "starting_structure": "a calculated one from the Materials Project"}, "values": {"electron_mass_mₑ": 0.65, "electron_masses_by_direction_mₑ": {"in the ab plane": 0.44, "along c": "over 50"}, "electron_density_of_states_mass_mₑ": 1.6, "effective_density_of_conduction_states_at_300_K_per_cm3": 5.2e+19, "distance_to_the_next_conduction_band_of_its_spin_eV": 0.67, "hole_mass_mₑ": 6.1, "hole_masses_by_direction_mₑ": {"in the ab plane": 6.0, "along c": 6.2}, "hole_density_of_states_mass_mₑ": 11, "effective_density_of_valence_states_at_300_K_per_cm3": 9e+20, "distance_to_the_next_valence_band_of_its_spin_eV": 0.0}, "ground_state": {"method": "r²SCAN+U", "program": "dft", "energy_above_hull_meV_per_atom": 0, "magnetic_order": "antiferromagnetic"}, "notes_on_the_results": {"notes": ["Electrons: 0.44 mₑ in the ab plane and 1400 along c, with a harmonic mean of 0.65. Their density-of-states mass, with all bands and valleys, is 1.62 mₑ. At the edge's own wavevector, the next band of its spin lies 0.69 eV higher. Among the states within 0.1 eV of the edge, that vertical distance falls to about 0.67 eV.", "The gap of these bands, 0.54 eV, is well under HSE06's, 1.73, but HSE06 can overstate the gaps of such compounds, so either may be the nearer.", "The real crystal may be a metal, without these band edges.", "The magnetic cell is twice as large as the crystal's primitive cell. That folds the bands, so the next band can be the same one, brought from another wavevector.", "The remaining notes are on the crystal's structure and ground state.", "The lowest calculated mixture of competing phases rests on the fitted energy of V, with which that metal's compounds are usually off by 0.1 eV for each of its atoms, and seldom by over 0.3. Alloys and other metal-rich compounds of V are left out in r²SCAN+U, and one of them might lower the mixture."], "on_the_method": {"known_error": "We have no test on magnets or on bands as narrow as its holes', whose masses depend strongly on the functional and the U, and whose real carriers often hop as small polarons."}}, "run_times": {"this_property": ["r²SCAN+U single point with band energies, 7 runs (20 atoms, 192 k-points, spin-polarised): from 26 s (bands at 30 k-points) to 63 s (bands at 320 k-points) on 16 vCPUs (AMD EPYC), summing to 5.0 min.", "BoltzTraP2, band interpolation and Boltzmann transport (20 atoms, 6 bands, 508 irreducible k-points): 11 s on 4 vCPUs (AMD EPYC).", "Together these used 81 vCPU-minutes."]}}